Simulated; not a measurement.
{"formula": "Sc3In", "space_group": "P6_3/mmc", "property": "the elastic constants, and the bulk, shear and Young's moduli, in a hybrid", "method": {"name": "small strains in a hybrid, starting from the crystal as relaxed in B3LYP", "program": "dft", "run_in": "B3LYP", "in_general": "The crystal is strained slightly along each independent direction, in the hybrid that relaxed it and its own magnetic order. Each cell's atoms are relaxed on a coarse k-mesh, and r²SCAN's change of stress on a fine one corrects for that, except in a magnetic or correlated insulator, or where a strain nearly closes r²SCAN's gap. The moduli are Hill's means at 0 K. The DFT code relaxes the crystal and each strained cell's atoms, and gives the stresses. Our own scripts combine them and fit the constants.", "caveats": ["Those differ slightly, which adds to the error of any difference between the runs, and can by itself fail a check."]}, "caution": "Some of these results are doubtful; see the notes after them.", "structure": {"cell": {"a": 6.422, "c": 5.265}, "sites": [["Sc", "6h", 0.8313, 0.6626, 0.25], ["In", "2c", "1/3", "2/3", 0.25]], "relaxed_in": "B3LYP", "starting_structure": "a measured one from the Crystallography Open Database"}, "values": {"bulk_modulus_in_GPa": 65, "shear_modulus_in_GPa": 40, "Young's_modulus_in_GPa": 99}, "notes_on_the_results": {"notes": ["The DFT code strained the relaxed crystal in B3LYP. Its largest moment is 0.37 μB. Its stresses are corrected for a coarse k-mesh by runs of r²SCAN. r²SCAN has next to no gap there, so that correction is rough. With unscreened exchange a metal's shear constants may be further off. HSE06 is poor for d metals. In a magnetic alloy or element, B3LYP has several states of the d orbitals, and one of lower symmetry may lie below this one. In our tests in HSE06 one did in four of eight such metals, by 0.04 to 0.21 eV per atom.", "Elastic constants in GPa (atoms relaxed under strains of about 2%, x along a and y in the plane of a and b): C₁₁ = 115, C₁₂ = 49.7, C₁₃ = 32.5, C₃₃ = 128, C₄₄ = 43.0.", "A polycrystal, by Hill's mean: bulk modulus 65.4 GPa, shear modulus 39.6 GPa, Young's modulus 98.8 GPa, Poisson's ratio 0.25.", "With 150 k-points on the coarse mesh in place of 80, the bulk and shear moduli are 65.5 and 41.0 GPa, and single strains' stiffnesses move by up to 9%.", "Held at the hybrid's lattice and not its own, and with its atoms relaxed, r²SCAN gives a bulk modulus of 63.6 GPa and a shear modulus of 41.3 GPa."], "on_the_method": {"caveats": ["The DFT code strained the relaxed crystal in B3LYP. Its largest moment is 0.37 μB. Its stresses are corrected for a coarse k-mesh by runs of r²SCAN.", "With 150 k-points on the coarse mesh in place of 80, the bulk and shear moduli are 65.5 and 41.0 GPa, and single strains' stiffnesses move by up to 9%.", "r²SCAN has next to no gap there, so that correction is rough. With unscreened exchange a metal's shear constants may be further off. HSE06 is poor for d metals. In a magnetic alloy or element, B3LYP has several states of the d orbitals, and one of lower symmetry may lie below this one. In our tests in HSE06 one did in four of eight such metals, by 0.04 to 0.21 eV per atom."]}}, "run_times": {"this_calculation": ["r²SCAN relaxation in a fixed cell for the elastic constants, 5 runs (8 atoms, 1,573 k-points, spin-polarised): from 45 s (3 steps) to 4.0 min (4 steps) on 16 vCPUs, summing to 11 min.", "B3LYP relaxation in a fixed cell for the elastic constants, 5 runs (8 atoms, 80 k-points, spin-polarised): from 2.9 min (4 steps) to 13 min (3 steps) on 16 vCPUs (AMD EPYC), summing to 35 min.", "r²SCAN single point for the elastic constants, 9 runs (8 atoms, spin-polarised): from 5 s (80 k-points) to 15 s (150 k-points) on 4 vCPUs (AMD EPYC), summing to 81 s.", "r²SCAN single point for the elastic constants, 5 runs (8 atoms, 1,573 k-points, spin-polarised): 15 s to 2.7 min each on 16 vCPUs, summing to 5.7 min.", "B3LYP single point for the elastic constants, 4 runs (8 atoms, 150 k-points, spin-polarised): 5.4 to 14 min each on 16 vCPUs, summing to 38 min.", "Together these used 24 vCPU-hours."]}}